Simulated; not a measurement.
{"formula": "LaVO4", "space_group": "I4_1/amd", "property": "point defect", "of": {"defect": "V on La's site"}, "method": {"name": "DD-RSH-CAM supercell at one k-point, with the atoms held where r²SCAN left them after a search in PBEsol, and corrected for its size", "program": "VASP 6.6.1, with our DFT code for the band gap and the permittivities, and pydefect 0.10.1 for the correction", "known_error": "This sort of defect wasn't checked systematically, but donors' levels deeper than 0.1 eV were 0.4 eV from measured ones on average, and anion vacancies' 0.2 eV."}, "notes": ["Charges from +3 to −2 were calculated, in a supercell of 48 atoms whose images lie 9.9 Å apart. There, at one mean-value k-point, away from Γ, VASP relaxed 28 defect structures with PBEsol, and then, with r²SCAN, the best at each charge that the defect held. A relaxation stops, often at its first step in the second functional, once it is predicted to gain under 4 meV more in the first or 8 meV in the second, and that gain is counted. One that runs out of steps may have up to 50 meV left. The size correction (after Kumagai and Oba) uses a static permittivity of 10.5 to 14.9 by axis.", "Where V has a partly filled d or f shell, its levels are less sure, since its structures and spins are r²SCAN's, and a hybrid too can misplace such a shell.", "The remaining notes are on the crystal's structure and ground state.", "In our tests on thirteen oxides of pentavalent V, the gap in r²SCAN was from 13% narrower than the measured one to 30% wider, and more often wider."], "caution": "Some of these results are doubtful; see the notes after them.", "values": {"host_band_gap_eV": 6.25, "stable_charges": [2, 1, 0, -1], "transition_levels": [{"charges": "+2/+1", "above_valence_band_eV": 0.89, "below_conduction_band_eV": 5.36}, {"charges": "+1/0", "above_valence_band_eV": 2.92, "below_conduction_band_eV": 3.33}, {"charges": "0/-1", "above_valence_band_eV": 4.15, "below_conduction_band_eV": 2.1}]}, "structure": {"origin_choice": 2, "cell": {"a": 7.468, "c": 6.543}, "sites": [["La", "4a", 0, 0.75, 0.125], ["V", "4b", 0, 0.25, 0.375], ["O", "16h", 0, 0.0731, 0.2088]], "relaxed_in": "r²SCAN", "starting_structure": "a calculated one from the Materials Project"}, "ground_state": {"method": "r²SCAN", "program": "our DFT code", "energy_above_hull_meV_per_atom": 0, "magnetic_order": "none"}, "notes_on_the_results": {"notes": ["VASP then ran DD-RSH-CAM on five of the defect's structures and on the perfect cell, with the atoms held. Those are the states that were stable in r²SCAN or might become so, and the hybrid hasn't tested any other charge. The valence-band top is the perfect cell's highest level, moved by r²SCAN's step from its k-point to the true top, and the gap of 6.3 eV is DD-RSH-CAM's by our DFT code. DD-RSH-CAM's share of exact exchange falls from 100% at short range to 26% at long range, which is the inverse of the crystal's electronic permittivity, and is half way between at 0.4 Å. Where a band edge is made of d levels whose shell isn't full, DD-RSH-CAM's gap can be far too wide: by 1 to 3 eV in the monoxides from MnO to NiO (Liu et al., 2020, J. Phys.: Condens. Matter 32, 015502). In our tests it is 0.7 eV too wide in TiO₂, whose shell is empty, and in LiCoO₂, whose cobalt has no moment, it is 6.5 eV where HSE06 gives 4.2.", "As the Fermi level rises through the gap, the defect's charge goes from +2 to +1, then 0, then −1. (+2/+1) lies 0.89 eV above the valence-band top and 5.36 eV below the conduction-band bottom. (+1/0) lies 2.92 eV above the valence-band top and 3.33 eV below the conduction-band bottom. (0/−1) lies 4.15 eV above the valence-band top and 2.10 eV below the conduction-band bottom.", "Counting from the valence-band top, the study from r²SCAN's energies, in HSE06's gap of 4.6 eV, has (+2/+1) at 1.75 eV; (+1/0) at 2.52 eV; (0/−1) at 3.36 eV. That puts (+2/+1) 2.84 eV, (+1/0) 2.06 eV and (0/−1) 1.22 eV below HSE06's conduction-band bottom.", "At a charge of +2, it has 6 O at 1.79 to 2.16 Å, where La had 8 O at 2.47 to 2.55 Å, and lies 0.4 Å off the site, and 2 O atoms have moved 0.9 Å towards the defect's site. At a charge of +1, with one unpaired electron and 90% of the atoms' spin on one V, it has 5 O at 1.84 to 2.54 Å, where La had 8 O at 2.47 to 2.55 Å, and lies 0.8 Å off the site. At a charge of 0, with two unpaired electrons and 95% of the atoms' spin on one V, it has 6 O at 1.97 to 2.28 Å, where La had 8 O at 2.47 to 2.55 Å, and lies 0.3 Å off the site. At a charge of −1, with three unpaired electrons and 93% of the atoms' spin on one V, it has 5 O at 2.06 to 2.21 Å, where La had 8 O at 2.47 to 2.55 Å, and lies 0.6 Å off the site.", "At a charge of +2, DD-RSH-CAM leaves a force of 2.1 eV/Å, net of any in the perfect cell, on an atom, so that state might gain up to some tenths of an eV by relaxing.", "Places off the site weren't searched at a charge of +2, and so small an ion may lie lower at one. Only the nearest neighbours are listed, so longer bonds may be left out."]}, "run_times": {"this_property": ["Our DFT code, r²SCAN DFPT permittivity and Born charges with their ground state (12 atoms, 45 k-points, 45-point k-mesh for the density and further k-points of its own for the field's response): 18 s on 4 vCPUs (AMD EPYC).", "Our DFT code, RPA@r²SCAN dielectric matrix at one q-point with its ground state (12 atoms, 4 k-points, 761 empty bands, 150 eV screening cutoff): 14 s on 16 vCPUs (AMD EPYC).", "Our DFT code, DD-RSH-CAM single point (12 atoms, 3×3×3 k-mesh): 11 s on 16 vCPUs (AMD EPYC).", "Our DFT code, DD-RSH-CAM's screened stand-in single point with band energies (12 atoms, 3×3×3 k-mesh, bands at 1 k-point): 32 s on 16 vCPUs (AMD EPYC).", "Our DFT code, r²SCAN single point (12 atoms, 45 k-points): 4 s on 4 vCPUs (AMD EPYC).", "Our DFT code, HSE06 single point with band energies (12 atoms, 3×3×3 k-mesh, bands at 1 k-point): 13 s on 16 vCPUs (AMD EPYC).", "Our DFT code, r²SCAN single point with band energies (12 atoms, 5×5×5 k-mesh, bands at 4 k-points): 5 s on 4 vCPUs (AMD EPYC).", "Our DFT code, r²SCAN DFPT Γ-point phonons, permittivity and Born charges with their ground state (12 atoms, 45 k-points, 45-point k-mesh for the density and further k-points of its own for the field's response): 10 s on 16 vCPUs (AMD EPYC).", "pydefect, finite-size charge corrections, 29 runs: 2 to 3 s each on 4 vCPUs, summing to 62 s.", "Its runs, timed or not, include those on the perfect crystal, and the semilocal search for the defect's structures."]}}